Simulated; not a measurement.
{"formula": "Cu10Te4S13", "space_group": "Cm", "property": "electric field gradients and quadrupole couplings", "method": {"name": "r²SCAN", "program": "dft", "known_error": "In our tests on 74 crystals, 83 quadrupole couplings of various elements lay typically 10% from the measured ones, and within 25% four times in five, though small ones can be far off."}, "notes": ["The gradients are for atoms at rest. Vzz is the tensor's principal value of largest size. A coupling is the size of eQVzz/h, for the isotope's tabulated quadrupole moment Q (Stone, IAEA, INDC(NDS)-0833, 2021). A site's number counts its element's sites in the structure's order.", "Spin–orbit coupling is left out, which can move the gradients at and beside Te. In our tests it moved some heavy elements' by next to nothing, and Bi's in Bi₂Se₃ by over half.", "The remaining notes are on the crystal's structure and ground state.", "r²SCAN puts Cu's and Ag's filled d levels too high, so such a compound's gap is typically 0.6 to 1.1 eV too narrow, and can close."], "values": {"sites": {"Cu1": {"Vzz_1e21_V_per_m2": 7.07, "asymmetry": 0.14, "Vzz_axis": "along b", "isotope": "63Cu", "quadrupole_coupling_size_MHz": 37.6, "highest_NQR_line_MHz": 18.9}, "Cu2": {"Vzz_1e21_V_per_m2": 7.32, "asymmetry": 0.17, "Vzz_axis": "at 85° to its shortest bond (to S)", "isotope": "63Cu", "quadrupole_coupling_size_MHz": 39.0, "highest_NQR_line_MHz": 19.6}, "Cu3": {"Vzz_1e21_V_per_m2": 1.56, "asymmetry": 0.34, "Vzz_axis": "at 75° to its shortest bond (to S)", "isotope": "63Cu", "quadrupole_coupling_size_MHz": 8.28, "highest_NQR_line_MHz": 4.22}, "Cu4": {"Vzz_1e21_V_per_m2": 2.23, "asymmetry": 0.23, "Vzz_axis": "at 69° to its shortest bond (to S)", "isotope": "63Cu", "quadrupole_coupling_size_MHz": 11.8, "highest_NQR_line_MHz": 5.97}, "Cu5": {"Vzz_1e21_V_per_m2": 7.9, "asymmetry": 0.45, "Vzz_axis": "at 90° to its shortest bond (to S)", "isotope": "63Cu", "quadrupole_coupling_size_MHz": 42.0, "highest_NQR_line_MHz": 21.7}, "Cu6": {"Vzz_1e21_V_per_m2": 1.47, "asymmetry": 0.54, "Vzz_axis": "at 70° to its shortest bond (to S)", "isotope": "63Cu", "quadrupole_coupling_size_MHz": 7.82, "highest_NQR_line_MHz": 4.09}, "Te1": {"Vzz_1e21_V_per_m2": -25.9, "asymmetry": 0.01}, "Te2": {"Vzz_1e21_V_per_m2": -28.6, "asymmetry": 0.01}, "Te3": {"Vzz_1e21_V_per_m2": -27.4, "asymmetry": 0.12}, "S1": {"Vzz_1e21_V_per_m2": 3.21, "asymmetry": 0.46, "isotope": "33S", "quadrupole_coupling_size_MHz": 5.38, "highest_NQR_line_MHz": 2.78}, "S2": {"Vzz_1e21_V_per_m2": 15.9, "asymmetry": 0.12, "isotope": "33S", "quadrupole_coupling_size_MHz": 26.6, "highest_NQR_line_MHz": 13.3}, "S3": {"Vzz_1e21_V_per_m2": 17.1, "asymmetry": 0.08, "isotope": "33S", "quadrupole_coupling_size_MHz": 28.7, "highest_NQR_line_MHz": 14.4}, "S4": {"Vzz_1e21_V_per_m2": 16.6, "asymmetry": 0.1, "isotope": "33S", "quadrupole_coupling_size_MHz": 27.8, "highest_NQR_line_MHz": 13.9}, "S5": {"Vzz_1e21_V_per_m2": 19.3, "asymmetry": 0.23, "isotope": "33S", "quadrupole_coupling_size_MHz": 32.4, "highest_NQR_line_MHz": 16.3}, "S6": {"Vzz_1e21_V_per_m2": 17.3, "asymmetry": 0.04, "isotope": "33S", "quadrupole_coupling_size_MHz": 29.1, "highest_NQR_line_MHz": 14.5}, "S7": {"Vzz_1e21_V_per_m2": 18.9, "asymmetry": 0.26, "isotope": "33S", "quadrupole_coupling_size_MHz": 31.7, "highest_NQR_line_MHz": 16.0}, "S8": {"Vzz_1e21_V_per_m2": 16.8, "asymmetry": 0.07, "isotope": "33S", "quadrupole_coupling_size_MHz": 28.2, "highest_NQR_line_MHz": 14.1}}}, "structure": {"cell": {"a": 10.142, "b": 14.619, "c": 8.914, "beta": 124.49}, "sites": [["Cu", "2a", 0, 0, 0], ["Cu", "2a", 0.4311, 0, 0.9897], ["Cu", "4b", 0.0952, 0.3742, 0.7456], ["Cu", "4b", 0.2147, 0.2545, 0.4976], ["Cu", "4b", 0.3305, 0.1098, 0.2265], ["Cu", "4b", 0.3356, 0.3747, 0.2451], ["Te", "2a", 0.2112, 0, 0.5283], ["Te", "2a", 0.6991, 0, 0.4696], ["Te", "4b", 0.4698, 0.2646, 0.9831], ["S", "2a", 0.2286, 0, 0.02], ["S", "2a", 0.7419, 0, 0.7711], ["S", "2a", 0.9631, 0, 0.2229], ["S", "4b", 0.0781, 0.3867, 0.9921], ["S", "4b", 0.1995, 0.2363, 0.7438], ["S", "4b", 0.3419, 0.1263, 0.4807], ["S", "4b", 0.3693, 0.3747, 0.5203], ["S", "4b", 0.453, 0.2401, 0.2453]], "relaxed_in": "r²SCAN", "starting_structure": "a calculated one from the Open Quantum Materials Database"}, "ground_state": {"method": "r²SCAN", "program": "dft", "energy_above_hull_meV_per_atom": 19, "magnetic_order": "none"}, "notes_on_the_results": {"notes": ["By Löwdin's projections, Cu1's d orbitals hold 9.75 electrons, and dxy + dx²−y² − (dxz + dyz)/2 − dz² is −0.09, with z along the axis of Vzz; Cu2's d orbitals hold 9.75 electrons, and dxy + dx²−y² − (dxz + dyz)/2 − dz² is −0.09, with z along the axis of Vzz; Cu5's d orbitals hold 9.74 electrons, and dxy + dx²−y² − (dxz + dyz)/2 − dz² is −0.10, with z along the axis of Vzz. These counts move charge from anions to cations, so they compare only between sites with like neighbours, and to about 0.03 electron. A positive imbalance makes Vzz more positive, but uneven p orbitals, which aren't counted, often outweigh it."]}, "run_times": {"this_property": ["r²SCAN single point with electric field gradients (27 atoms, 72 k-points): 33 s on 16 vCPUs (AMD EPYC).", "r²SCAN single point (27 atoms, 72 k-points): 78 s on 16 vCPUs (AMD EPYC).", "Together these used 30 vCPU-minutes."]}}